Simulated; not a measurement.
{"series": "surface segregation, as the face changes (dopant: Mg; its sublattice: cation sites; crystal: GaN; cover: none)", "what_changes": "the face", "about": "These values are gathered from the members' own records, and the series may have further members that aren't given here. A pair of members is compared in the methods that have both. The methods disagree on it if two put it in opposite orders, each by more than any stated margin, and it's otherwise too close to tell if one is within that margin. Signs are counted likewise. A percentage is null where the mean size is within the margin. Agreement between methods doesn't show that they're right.", "quantities": [{"quantity": "the segregation energy from a deep layer to the lowest site in the outermost layer of the atoms that it replaces, with any cover left in place, in eV", "methods_and_checks": ["Plane-wave PAW DFT on slabs in the DFT code, with no zero-point terms. The structures were relaxed with r²SCAN+rVV10, and any other method is a single point on those. This sort of step missed our check against measurements. Against 6 measured segregation enthalpies on Si(001) and Ge(001), r²SCAN+rVV10 was off by 0.29 eV on average (53% of their mean size), and too low in 4. On the same structures the error was 0.30 eV (53%) in HSE06-D3(BJ), 0.26 eV (47%) in rev-vdW-DF2, 0.28 eV (51%) in RPBE. Of 9 differences over 0.3 eV between those cases, r²SCAN+rVV10 had the right sign in 8, and was off by 0.39 eV (72%) on average. The references are all one laboratory's, from growth that may not have reached equilibrium, and no compound was checked. RPBE has no dispersion term, so can put a state that dispersion binds, as it does a large adsorbed molecule, far too high. The methods' agreement is therefore also counted without it. "], "members": [{"member": "(000-1)-2×2 with metal adatoms", "note": "Its own record lists a doubt. The program warned of one of its states in HSE06-D3(BJ).", "r²SCAN+rVV10": -2.36, "HSE06-D3(BJ)": -2.83, "rev-vdW-DF2": -1.94, "RPBE": -1.84}, {"member": "(0001)-2×2 with metal adatoms", "note": "Its own record lists a doubt. Its deep reference's carrier lies at the surface, so the value depends on that depth.", "r²SCAN+rVV10": 0.82, "HSE06-D3(BJ)": 0.92, "rev-vdW-DF2": 0.72, "RPBE": 0.75}, {"member": "(10-10)", "note": "Its own record lists a doubt.", "r²SCAN+rVV10": -1.19, "HSE06-D3(BJ)": -1.58, "rev-vdW-DF2": -0.86, "RPBE": -0.84}, {"member": "(11-20)", "note": "Its own record lists a doubt. The program warned of one of its states in HSE06-D3(BJ).", "r²SCAN+rVV10": -0.75, "HSE06-D3(BJ)": -1.13, "rev-vdW-DF2": -0.49, "RPBE": -0.42}], "agreement": {"margin": 0.03, "all methods but RPBE": {"on_each_member's_sign": {"agree": 4, "disagree": 0}, "on_each_pair's_order": {"agree": 6, "disagree": 0}}, "all methods": {"on_each_member's_sign": {"agree": 4, "disagree": 0}, "on_each_pair's_order": {"agree": 6, "disagree": 0}}, "HSE06-D3(BJ) against r²SCAN+rVV10": {"on_each_member's_sign": {"agree": 4, "disagree": 0}, "on_each_pair's_order": {"agree": 6, "disagree": 0}, "mean_difference": -0.285, "mean_absolute_difference_as_percent_of_the_mean_size": 26.2, "mean_absolute_difference_in_changes_between_members_as_percent_of_their_mean_size": 17.2}, "rev-vdW-DF2 against r²SCAN+rVV10": {"on_each_member's_sign": {"agree": 4, "disagree": 0}, "on_each_pair's_order": {"agree": 6, "disagree": 0}, "mean_difference": 0.227, "mean_absolute_difference_as_percent_of_the_mean_size": 21.7, "mean_absolute_difference_in_changes_between_members_as_percent_of_their_mean_size": 16.3}, "RPBE against r²SCAN+rVV10": {"on_each_member's_sign": {"agree": 4, "disagree": 0}, "on_each_pair's_order": {"agree": 6, "disagree": 0}, "mean_difference": 0.282, "mean_absolute_difference_as_percent_of_the_mean_size": 24.8, "mean_absolute_difference_in_changes_between_members_as_percent_of_their_mean_size": 17.9}}}, {"quantity": "the segregation energy from a deep layer to the lowest site in the second outermost layer of the atoms that it replaces, with any cover left in place, in eV", "methods_and_checks": ["Plane-wave PAW DFT on slabs in the DFT code, with no zero-point terms. The structures were relaxed with r²SCAN+rVV10, and any other method is a single point on those. This sort of step missed our check against measurements. Against 6 measured segregation enthalpies on Si(001) and Ge(001), r²SCAN+rVV10 was off by 0.29 eV on average (53% of their mean size), and too low in 4. On the same structures the error was 0.30 eV (53%) in HSE06-D3(BJ), 0.26 eV (47%) in rev-vdW-DF2, 0.28 eV (51%) in RPBE. Of 9 differences over 0.3 eV between those cases, r²SCAN+rVV10 had the right sign in 8, and was off by 0.39 eV (72%) on average. The references are all one laboratory's, from growth that may not have reached equilibrium, and no compound was checked. RPBE has no dispersion term, so can put a state that dispersion binds, as it does a large adsorbed molecule, far too high. The methods' agreement is therefore also counted without it. "], "members": [{"member": "(000-1)-2×2 with metal adatoms", "note": "Its own record lists a doubt. The program warned of one of its states in HSE06-D3(BJ).", "r²SCAN+rVV10": -1.54, "HSE06-D3(BJ)": -2.01, "rev-vdW-DF2": -1.18, "RPBE": -1.18}, {"member": "(0001)-2×2 with metal adatoms", "note": "Its own record lists a doubt. Its deep reference's carrier lies at the surface, so the value depends on that depth.", "r²SCAN+rVV10": -0.6, "HSE06-D3(BJ)": -0.54, "rev-vdW-DF2": -0.57, "RPBE": -0.52}, {"member": "(10-10)", "note": "Its own record lists a doubt.", "r²SCAN+rVV10": 0.03, "HSE06-D3(BJ)": -0.35, "rev-vdW-DF2": 0.19, "RPBE": 0.16}, {"member": "(11-20)", "note": "Its own record lists a doubt. The program warned of one of its states in HSE06-D3(BJ).", "r²SCAN+rVV10": -0.13, "HSE06-D3(BJ)": -0.58, "rev-vdW-DF2": 0.07, "RPBE": 0.11}], "agreement": {"margin": 0.03, "all methods but RPBE": {"on_each_member's_sign": {"agree": 2, "disagree": 2}, "on_each_pair's_order": {"agree": 5, "disagree": 1}}, "all methods": {"on_each_member's_sign": {"agree": 2, "disagree": 2}, "on_each_pair's_order": {"agree": 5, "disagree": 1}}, "HSE06-D3(BJ) against r²SCAN+rVV10": {"on_each_member's_sign": {"agree": 3, "disagree": 0, "too_close_to_tell": 1}, "on_each_pair's_order": {"agree": 5, "disagree": 1}, "mean_difference": -0.31, "mean_absolute_difference_as_percent_of_the_mean_size": 59.1, "mean_absolute_difference_in_changes_between_members_as_percent_of_their_mean_size": 32.0}, "rev-vdW-DF2 against r²SCAN+rVV10": {"on_each_member's_sign": {"agree": 2, "disagree": 1, "too_close_to_tell": 1}, "on_each_pair's_order": {"agree": 6, "disagree": 0}, "mean_difference": 0.188, "mean_absolute_difference_as_percent_of_the_mean_size": 32.6, "mean_absolute_difference_in_changes_between_members_as_percent_of_their_mean_size": 19.9}, "RPBE against r²SCAN+rVV10": {"on_each_member's_sign": {"agree": 2, "disagree": 1, "too_close_to_tell": 1}, "on_each_pair's_order": {"agree": 6, "disagree": 0}, "mean_difference": 0.203, "mean_absolute_difference_as_percent_of_the_mean_size": 35.2, "mean_absolute_difference_in_changes_between_members_as_percent_of_their_mean_size": 18.3}}}]}